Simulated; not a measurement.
{"formula": "CdTeBr6", "space_group": "C2/m", "property": "effective masses", "method": {"name": "r²SCAN+rVV10 without spin–orbit coupling or phonons, as the bare bands' conductivity masses, averaged over each edge's carriers at 300 K", "program": "The DFT code and BoltzTraP2 26.3.1", "known_error": "In our tests against HSE06 with spin–orbit coupling, r²SCAN's mean masses were 8% off for the electrons of 12 semiconductors and 13% off for the holes of nine, which were mostly too light."}, "notes": ["A carrier's mass is the harmonic mean over directions.", "The distance to the next band is the least at one k-point, among the states within 0.1 eV of the edge.", "Spin–orbit coupling on its heavy atoms can change the masses markedly.", "Coordinates of k are in the reciprocal axes of the conventional cell.", "The remaining notes are on the crystal's structure and ground state.", "The gap of a halide in r²SCAN+rVV10 is typically 25 to 35% too narrow, by our tests.", "With spin–orbit coupling a gap in r²SCAN+rVV10 is usually too narrow, so it needn't be nearer the real one than the gap without."], "values": {"electron_mass_mₑ": 1.4, "electron_masses_by_direction_mₑ": {"at 17° from the normal to the bc plane": 1.0, "at 17° from c": 1.2, "along b": 3.6}, "electron_mass_within_layers_mₑ": 1.1, "electron_density_of_states_mass_mₑ": 4.4, "effective_density_of_conduction_states_at_300_K_per_cm3": 2.3e+20, "conduction_bottom_at": "zone-boundary point k = (0.5, 0.5, −0.5)", "distance_to_the_next_conduction_band_eV": 0.03, "hole_mass_mₑ": 1.1, "hole_masses_by_direction_mₑ": {"at 11° from a": 0.71, "at 11° from the normal to the ab plane": 1.0, "along b": 2.2}, "hole_mass_within_layers_mₑ": 0.84, "hole_density_of_states_mass_mₑ": 2.8, "effective_density_of_valence_states_at_300_K_per_cm3": 1.1e+20, "valence_top_at": "near k = (0.23, 0.24, 0.2)", "distance_to_the_next_valence_band_eV": 0.26}, "structure": {"cell": {"a": 6.784, "b": 11.548, "c": 6.768, "beta": 109.67}, "sites": [["Cd", "2a", 0, 0, 0], ["Te", "2d", 0, 0.5, 0.5], ["Br", "4i", 0.2566, 0, 0.7411], ["Br", "8j", 0.2511, 0.1663, 0.2482]], "relaxed_in": "r²SCAN+rVV10", "starting_structure": "a calculated one from the Alexandria database"}, "ground_state": {"method": "r²SCAN+rVV10", "program": "dft", "energy_above_hull_meV_per_atom": 67, "magnetic_order": "none"}, "run_times": {"this_property": ["r²SCAN+rVV10 single point with band energies, 2 runs (8 atoms, 32 k-points): 8 s (bands at 2 k-points) and 15 s (bands at 68 k-points) on 4 vCPUs (Intel Xeon).", "r²SCAN+rVV10 single point with band energies, 4 runs (8 atoms, 32 k-points): from 13 s (bands at 266 k-points) to 43 s (bands at 320 k-points) on 16 vCPUs (Intel Xeon), summing to 89 s.", "BoltzTraP2, band interpolation and Boltzmann transport (8 atoms, 6 bands, 576 irreducible k-points): 7 s on 4 vCPUs (Intel Xeon).", "Together these used 26 vCPU-minutes."]}}